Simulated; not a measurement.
{"formula": "MnGe2Te4", "space_group": "R-3m", "property": "relaxed structure and formation energy", "method": {"name": "r²SCAN+rVV10", "program": "dft", "known_error": "On layered crystals in our tests, it missed measured formation enthalpies by 0.08 eV per atom and volumes by 1.9% on average. Its competing phases and elements may have used any of our builds. Put on one zero, their energies agreed within 0.13 meV per atom in nine of ten, but about one magnetic run in fifty ended in another state."}, "notes": ["A learned potential took the relaxation's first steps, and DFT finished it. No distortion of lower symmetry was looked for, except any that an order of spins or orbitals brings, so the crystal may be unstable against one.", "The values with spin–orbit coupling rest on a further run, with no atom moved and the spins started along c. All the others leave it out.", "The hull is built from a list of measured and predicted phases of these elements, in the same method. Most of those were relaxed by a learned potential and then loosely by DFT, which in a few left the potential's cell as it was.", "In our tests the cohesive energies of 22 transition metals missed by 0.4 eV per atom on average, and a compound carries its elements' errors in proportion.", "The states at the Fermi level are averaged over about 0.1 eV.", "A label such as Te1 counts that element's sites, in the structure's order.", "Our list of phases has no other structure of this formula, so none was compared.", "r²SCAN+rVV10 can give a metal moments that are too large, or that the real one lacks, and can choose the wrong order."], "caution": "Some of these results are doubtful; see the notes after them.", "values": {"formation_energy_eV_per_atom": -0.21, "energy_above_hull_meV_per_atom": 5, "cohesive_energy_eV_per_atom": 3.3, "band_gap_eV": 0.0, "states_at_fermi_level_per_eV_per_atom": 0.31, "unenhanced_sommerfeld_coefficient_mJ_per_K2_per_mol_of_atoms": 0.74, "density_g_per_cm3": 6.22, "volume_Å3_per_atom": 27.1, "magnetic_order": "antiferromagnetic", "kind_of_order_is_decided_in_this_method": true, "net_moment_μB_per_formula_unit": 0.0, "formation_energy_with_spin_orbit_eV_per_atom": -0.207, "band_gap_with_spin_orbit_eV": 0.0, "states_at_fermi_level_with_spin_orbit_per_eV_per_atom": 0.3, "dimensions_of_bonding": 2, "is_polar": false, "nearest_neighbours_Å": {"Ge–Te": 2.75, "Mn–Te": 2.77}, "neighbours": {"Mn": "6 Te at 2.77 Å [MnTe₆ octahedron]", "Ge": "6 Te (3 at 2.75 and 3 at 3.17 Å)", "Te1": "3 Ge at 2.75 Å", "Te2": "3 Mn at 2.77 Å and 3 Ge at 3.17 Å"}, "shortest_distances_of_other_pairs_Å": {"Mn–Mn": 3.99, "Ge–Ge": 3.99}, "lowest_mixture_of_other_formulas": [{"formula": "GeTe", "space_group": "R-3m", "share_of_atoms": 0.571, "formation_energy_eV_per_atom": -0.069, "structure_is_from": "Alexandria"}, {"formula": "MnTe2", "space_group": "P-3m1", "share_of_atoms": 0.429, "formation_energy_eV_per_atom": -0.41, "structure_is_by_analogy": true}], "energy_above_that_mixture_meV_per_atom": 5}, "structure": {"cell": {"a": 3.988, "c": 41.307}, "sites": [["Mn", "3a", 0, 0, 0], ["Ge", "6c", 0, 0, 0.2434], ["Te", "6c", 0, 0, 0.1263], ["Te", "6c", 0, 0, 0.3706]], "relaxed_in": "r²SCAN+rVV10", "before_relaxation": {"source": "a calculated one from the Alexandria database", "space_group": "R-3m", "cell": {"a": 4.015, "c": 42.414}, "sites": [["Mn", "3a", 0, 0, 0], ["Ge", "6c", 0, 0, 0.2442], ["Te", "6c", 0, 0, 0.1251], ["Te", "6c", 0, 0, 0.3684]]}}, "notes_on_the_results": {"notes": ["Through its 6 Te, Mn shares edges with 6 Mn and 6 Ge, and corners with 6 Ge. Through its 6 Te, Ge shares edges with 3 Mn and 6 Ge, and corners with 3 Mn.", "The strongest bonds, judged by their lengths, form layers, and the shortest contact between those is Te–Te at 4.05 Å.", "The formation energy is relative to antiferromagnetic δ-Mn (lower in r²SCAN+rVV10 than its usual form), diamond Ge and trigonal Te.", "The MnTe₂ in the mixture lies 5 meV per atom below a measured form, which is in space group Pa-3 (COD 1011352).", "The relaxed crystal is itself among the listed phases, one from Alexandria.", "A non-collinear magnetic order, of which none was calculated, is likely to be lower.", "In its magnetic order, a distortion strains the crystal by up to 0.4% and shifts atoms by up to 0.04 Å, which is averaged out in the structure that is given. Before that averaging, Mn has 6 Te (1 at 2.75, 3 at 2.77 and 2 at 2.78 Å)."]}, "run_times": {"relaxation_and_ground_state": ["The learned potential PET-OMat, first guess at the structure, which DFT may not use (7 atoms): 11 s on 4 vCPUs (AMD EPYC).", "r²SCAN+rVV10 single point, 6 runs (7 atoms, spin-polarised): from 6 s to 13 s (both of those: 100 k-points, light settings) on 4 vCPUs (AMD EPYC), summing to 64 s.", "r²SCAN+rVV10 single point, 10 runs (spin-polarised, light settings): from 5 s (7 atoms, 512 k-points) to 1.8 min (28 atoms, 400 k-points) on 16 vCPUs (AMD EPYC), summing to 4.8 min.", "r²SCAN+rVV10 relaxation, 6 runs (spin-polarised): from 15 s (7 atoms, 200 k-points, 7 steps) to 2.4 min (28 atoms, 400 k-points, 6 steps) on 16 vCPUs (AMD EPYC), summing to 5.4 min.", "r²SCAN+rVV10 single point with band energies (28 atoms, 400 k-points, bands at 96 k-points, spin-polarised): 2.7 min on 16 vCPUs (AMD EPYC).", "r²SCAN+rVV10 single point with density of states (28 atoms, 48 k-points, 384-point k-mesh for the density of states, spin-polarised): 84 s on 16 vCPUs (AMD EPYC).", "r²SCAN+rVV10+SOC single point with density of states (28 atoms, 48 k-points, 384-point k-mesh for the density of states): 56 min on 16 vCPUs (AMD EPYC).", "Together these used 19 vCPU-hours."]}}